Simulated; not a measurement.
{"formula": "La8MgN5", "space_group": "C2/m", "property": "magnetic moments under pressure", "method": {"name": "r²SCAN, from cells of slightly less and more volume with the shape and atoms relaxed, at 0 K", "program": "dft", "known_error": "In our tests of r²SCAN on three strongly magnetic metals, the net moment's fall with pressure was within 12% of the measured one in two of them, but three times too small in YFe₂, and in 29 crystals whose d ln m/d ln V was 1 or more, another meta-GGA found no magnetic order in half, and typically differed by a factor of two in the rest."}, "notes": ["The remaining notes are on the crystal's structure and ground state.", "r²SCAN can give a metal moments that are too large, or that the real one lacks, and can choose the wrong order."], "caution": "The crystal's structure or ground state is in some doubt; see the notes after the results.", "values": {"log_moment_slope_with_log_volume": 1.74, "hydrostatic_bulk_modulus_GPa": 58.0}, "structure": {"cell": {"a": 19.32, "b": 3.671, "c": 9.603, "beta": 104.46}, "sites": [["La", "4i", 0.0772, 0, 0.651], ["La", "4i", 0.2632, 0, 0.3418], ["La", "4i", 0.331, 0, 0.0101], ["La", "4i", 0.4095, 0, 0.6592], ["Mg", "2a", 0, 0, 0], ["N", "2d", 0, 0.5, 0.5], ["N", "4i", 0.1658, 0, 0.4885], ["N", "4i", 0.2046, 0, 0.8508]], "relaxed_in": "r²SCAN", "starting_structure": "a calculated one from the Alexandria database"}, "ground_state": {"method": "r²SCAN", "program": "dft", "energy_above_hull_meV_per_atom": 51, "magnetic_order": "ferromagnetic", "kind_of_order_is_decided_in_this_method": false}, "notes_on_the_results": {"notes": ["With 2% less and more volume (steps of 0.02 in ln V), and the shape and atoms relaxed, in the same magnetic order, the pressure changes by +1.20 and −1.12 GPa, which is a bulk modulus of 58.0 GPa. Each 1% of volume changes a by 0.33%, b by 0.35% and c by 0.35%, and the angles too.", "The integral of the spin density's size, which is 0.22 μB per atom, changes by −3.47% when squeezed and by +3.50% when stretched, so d ln m/d ln V is 1.74. The net moment changes by +0.069 and −0.074 μB per formula unit.", "The remaining notes are on the crystal's structure and ground state.", "The magnetic order is undecided, since a rougher run with opposed spins, which are slight within the atomic spheres, ended near or below parallel spins and wasn't followed up."]}, "run_times": {"this_property": ["r²SCAN relaxation in a fixed cell, 7 runs (14 atoms, 375 k-points, spin-polarised): from 1.9 min (3 steps) to 5.8 min (4 steps) on 16 vCPUs, summing to 26 min."]}}